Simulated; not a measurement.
{"film": "amorphous In–Ga–Zn oxide (In:Ga:Zn = 3:2:1)", "defect": "one added H", "series": "Added H atoms in amorphous In–Ga–Zn oxide (In:Ga:Zn = 3:2:1), from site to site", "method": "Plane-wave PAW DFT in our DFT code, at the one k-point (¼, ¼, ¼) and at the film's own fixed lattice. r²SCAN found the structures, with the middle of a smooth cutoff at 330 eV in the searches and then at 540 eV. HSE06, DD-PBE0 and HISS are single points at those structures, at 510 eV. DD-PBE0 has 1/ε∞ = 0.267 of exact exchange, by the film's calculated ε∞, and HISS is a double range-separated hybrid. An even number of electrons was relaxed without spin, and then tested for a lower magnetic state in r²SCAN, but in the hybrids only at saddles with a narrow gap. \"HSE06, relaxed\" is no single point, but has each structure converged again in HSE06. At each charge DFT relaxed starting structures about the site, and for a full shell that stayed there a learned potential proposed more. The lowest form at the site was taken, which needn't be the lowest in the cell. Where hops were searched, it then settled, step by step, into any lower minimum that it reaches with its electrons kept, either over less than 0.2 eV or, if that minimum is no hop away, by a way no higher than its lowest hop. Values are for the settled form unless they say otherwise. H was searched throughout one sphere, of radius 3.5 Å about an O, so its forms lie at different places. At +1 it's a hydroxyl. At −1 it was searched as H⁻ on metal, and separately as a hydroxyl beside two electrons that metals trap within 4.2 Å of the H, and a level takes the lower of those in each method unless it says otherwise. That second search mostly began by drawing two metals together as the O between them made way. It had no learned potential, hops or settling, so how fast its form arises is unknown, and charge 0 wasn't started from it. A formation energy has the Fermi level at the conduction edge, counts O from ½O₂ and H from ½H₂ at rest, and has Kumagai and Oba's correction for a charge's images. A level (q/q′) is the Fermi level at which those charges tie. Levels are counted from the same method's conduction edge in the perfect cell, with its atoms at rest, so a negative one is in the gap and a positive one in the band. That edge is at Γ, from a 2×2×2 mesh. Electrons that spread over more than a quarter of the atoms are the band's, and give no value. Atoms' shares and charges, lengths and harmonic wavenumbers are r²SCAN's. A free energy adds the ideal gas and three modes for each atom that comes or goes, and no other change in the film's vibrations or edges. To see whether the glass itself had relaxed, each full shell's form was undone, with any missing O put back in the best of up to 25 holes. A form one hop away wasn't, and may include such a gain. It's the end of one of the lowest few hops, and others may end lower. In, Ga and Zn count as bonded to O within 2.65, 2.35 and 2.5 Å, and to H within 2.45, 2.2 and 2.25. A bond to O is broken or made if it passes that by 0.15 Å on both sides. Coordinates are in Å from the O, the vacant site, the H or the middle of two H.", "film's_making": "The film is modelled by 8 cubic, periodic and stoichiometric cells of 174 atoms, with no surface and no hydrogen of their own. A learned potential cooled each from a melt, at 10 K/ps from 1,900 to 700 K, at no pressure. r²SCAN relaxed the cells to zero pressure, though a cube keeps a shear stress of about 1 GPa, and aged them: it put a vacancy (neutral, and +2) or a proton at each O, or a hydride beside each metal atom, relaxed, undid that and relaxed again, and kept any form that was over 0.04 eV lower with no O–O or metal–metal bond. A wider search can still find lower ones. A sputtered or ALD film isn't made so, and its structure may differ.", "known_errors": "At 34 sites r²SCAN's search was repeated with twice the effort and another seed. Of their 60 forms, 49 kept their energy within 0.05 eV. Seven came out lower, by up to 0.4 eV (about 30% of r²SCAN's gap), and four higher, by up to 0.75. Forms in five compositions were relaxed again in cells eight times as large, in r²SCAN at the lower cutoff and with no new search. Some bare vacancies then gave their electrons to the band, and fell by 0.4 to 1.5 eV (30% of r²SCAN's gap or more), so the small cell can hold forms that a film wouldn't. They were all three neutral ones whose filled level lay within 0.3 eV of the conduction edge, three of 13 from there to 0.7, and seven of nine at +1 within 0.6, but none of 13 deeper forms. With electrons kept at the defect, 39 levels moved by 0.05 eV (root mean square; 4% of that gap), and 81 formation energies by 0.06, but 20 others, in which more than five atoms move over 0.5 Å, by 0.18 (15%). At the same structures, 16 r²SCAN levels differed in VASP by 0.04 eV, and 40 formation energies by 0.07 (root mean squares; 3 and 5% of the gap). From each method's conduction edge, 29 levels lay on average 0.57 eV higher in r²SCAN than in the RPA with G₀W₀'s edge, and 0.40 higher in HSE06 (19 and 14% of G₀W₀'s gap). DD-PBE0's and HISS's differed from the RPA's by 2 and 5% of it (root mean squares), though their gaps are 17% wider. Those tests were made before the hydroxyl was searched at −1. With about twice the starts its energy stayed within 0.05 eV at 17 of 24 sites, fell at six, by up to 0.3 eV (about 25% of r²SCAN's gap), and rose at one, by 0.4. A site then also starts from the whole cell's other minima, which lowered about one in eight, by a median of 0.3 eV and up to 1.2. Others may be missed by as much. In cells eight times as large, 20 forms with two electrons trapped beside one H were relaxed again too. Five of the nine whose filled level lay over r²SCAN's conduction edge or within 0.3 eV of it gave them to the band, but none of 11 deeper ones. With their electrons kept, their levels moved by 0.05 eV (root mean square; 3% of r²SCAN's gap). With the hydroxyl, 13 r²SCAN levels differed in VASP by 0.02 eV (2% of the gap), and 11 lay on average 0.57 eV over the RPA's, HSE06's 0.36 over, DD-PBE0's 0.04 under and HISS's 0.06 over (19, 12, 1 and 2% of G₀W₀'s gap). The correction for images puts its whole charge at the H, which by a model of two point charges lowers its level by about 0.02 eV.", "lab_check": "We found no measured thermodynamic level or formation energy of this defect in an amorphous film, so those and their trends with composition are unchecked. r²SCAN and HSE06 make H a shallow donor in crystalline ZnO, In₂O₃ and β-Ga₂O₃, as H or muonium is observed to be, while DD-PBE0 and HISS put its (+1/−1) level 0.3 eV under β-Ga₂O₃'s conduction edge. In dense amorphous InGaZnO₄ each method makes the lowest H⁺ stabler than the lowest H⁻ up to the conduction edge, in all eight cells, and in HSE06 no neutral atom was stable at any of 58 sites, as measured carriers and muons imply. A hydroxyl beside two trapped electrons, which was searched after that check, is stabler than the cell's lowest H⁺ at the edge in one of them in DD-PBE0 and HISS, and in none in r²SCAN or HSE06. With no bar set, H⁻'s filled level there (at the 50 or so sites where it stood out from the valence band) was on average 27% shallower in HSE06 than a measured state that grows with H but may be OH's, and 3 to 6% deeper in HISS and DD-PBE0. Five of hydrogen's harmonic wavenumbers in crystalline ZnO and In₂O₃ were 5.3% from measured ones in r²SCAN (root mean square, with the stretches' anharmonicity taken out), which just misses our bar of 5%. HSE06's gap of amorphous InGaZnO₄ is 21% under measured ones, and DD-PBE0's and HISS's are 8 to 9% over.", "cell": {"atoms": "In36 Ga24 Zn12 O102", "side_Å": 13.03, "film's_density_g/cm³": 6.15}, "site": "cell 4, site 122, an O that was chosen at random, apart from its cell's others", "cell's_gap_eV": {"r²SCAN": 1.33, "HSE06": 2.38, "DD-PBE0": 3.24, "HISS": 3.36, "HSE06, relaxed": 2.49}, "calculated_static_permittivity_in_the_correction": 14.0, "charges": [{"charge": "+1", "starting_structures": "59, of which 12 went to another place or bonding", "hydrogen_is": "a hydroxyl", "hydrogen": [{"nearest_O_Å": 0.998, "next_O_Å": 1.69, "between_those_O_Å": 2.68, "nearest_O's_metals": "Ga at 1.92 Å (4 O), In at 2.17 Å (6 O), In at 2.46 Å (6 O)", "Bader_charge_e": 0.63}], "from_the_chosen_site_Å": 2.52, "film's_change": {"furthest_move": "O by 0.82 Å", "move_over_0.5_Å": "1 O", "bonds_broken": "1 In–O", "bonds_made": "1 Ga–O"}, "atoms_within_3.5_Å_xyz": "H 0.00 0.00 0.00; O -0.69 0.53 0.49; O 1.35 -0.78 -0.66; Ga -1.88 -0.61 1.49; O -0.10 0.73 -2.44; In -1.49 1.78 -1.08; Ga 2.52 -0.12 0.63; O -0.54 -1.87 1.79; O -1.01 -2.10 -1.34; In 0.68 -2.66 -0.01; O 2.19 1.67 0.07; In 0.72 2.35 1.37; O 1.66 0.50 2.32; Ga 1.60 -0.31 -2.44; O -0.22 3.17 -0.33; O 2.28 -1.98 1.52; In -1.48 -0.89 -2.96", "H's_wavenumbers_cm⁻¹": [3064, 1169, 1046], "formation_energy_eV": {"r²SCAN": -1.25, "HSE06": -1.03, "DD-PBE0": -0.65, "HISS": -0.54, "HSE06, relaxed": -0.95}, "of_which_the_images'_correction_in_r²SCAN_eV": 0.09, "to_add_for_a_free_energy_eV": {"for its H, against 0.05 bar of H₂": {"100 °C": 0.45}}}, {"charge": "0", "searched_without": "any start from the hydroxyl beside trapped electrons, which with one electron may be a form too, and the lowest", "starting_structures": "2, of which 2 gave electrons to the conduction band", "no_form": "r²SCAN found none here, and the hybrids weren't tried."}, {"charge": "−1", "searched_as": "H⁻ on metal", "starting_structures": "45, of which 19 gave electrons to the conduction band and 4 went to another place or bonding", "hydrogen_is": "H on metal", "hydrogen": [{"nearest_O_Å": 2.336, "its_metals": "In at 1.85 Å (5 O), In at 1.87 Å (4 O)", "Bader_charge_e": -0.43}], "from_the_chosen_site_Å": 3.47, "film's_change": {"furthest_move": "O by 0.92 Å", "move_over_0.5_Å": "1 O", "bonds_broken": "1 In–O", "bonds_made": "1 In–O"}, "atoms_within_3.5_Å_xyz": "H 0.00 0.00 0.00; In 1.59 -0.53 -0.78; In -1.81 -0.27 -0.37; O -1.62 1.08 1.29; O 0.12 -0.42 -2.42; O 1.27 -1.00 2.03; O 1.95 1.72 -0.03; In 0.22 2.21 1.47; O -1.64 -1.75 1.25; O 0.95 -2.63 -0.33; In -0.90 -0.51 2.79; O -2.23 1.57 -1.48; Zn -0.83 1.21 -2.85; Ga 1.27 -2.72 1.47; O 0.50 1.11 3.24", "H's_wavenumbers_cm⁻¹": [1643, 968, 627], "highest_filled_Kohn–Sham_level_with_over_8%_on_H,_where_near_or_over_the_valence_edge_eV": {"r²SCAN": -1.09, "HSE06": -1.97, "DD-PBE0": -2.8, "HISS": -2.76, "HSE06, relaxed": -2.07}, "formation_energy_eV": {"r²SCAN": 1.61, "HSE06": 1.49, "DD-PBE0": 1.11, "HISS": 1.11, "HSE06, relaxed": 1.42}, "of_which_the_images'_correction_in_r²SCAN_eV": 0.11, "a_lower_form_one_hop_away": {"hop": "H moves among the metals", "barrier_in_r²SCAN_eV": 0.52, "formation_energy_eV": {"r²SCAN": 1.12, "HSE06": 0.91, "DD-PBE0": 0.51, "HISS": 0.34, "HSE06, relaxed": 0.87}}, "to_add_for_a_free_energy_eV": {"for its H, against 0.05 bar of H₂": {"100 °C": 0.32}}}, {"charge": "−1", "searched_as": "a hydroxyl beside two trapped electrons", "starting_structures": "99, of which 10 went to another place or bonding, 69 gave electrons to the conduction band and 3 trapped their charge elsewhere in the film. The structure given was relaxed from a minimum of another search in this cell", "hydrogen_is": "a hydroxyl", "hydrogen": [{"nearest_O_Å": 0.982, "next_O_Å": 2.0, "between_those_O_Å": 2.72, "nearest_O's_metals": "In at 2.22 Å (6 O), In at 2.27 Å (6 O), In at 2.40 Å (6 O)", "Bader_charge_e": 0.61}], "trapped_electrons": {"of_the_highest_filled_level": "Ga with 3 O has 26% (and gains 0.80 e), In with 4 O has 14% (and gains 0.40 e)", "closest_of_those_metals": "Ga–In at 2.73 Å, against 3.78 in the perfect film"}, "from_the_chosen_site_Å": 3.22, "film's_change": {"furthest_move": "O by 1.54 Å", "move_over_0.5_Å": "5 O, 2 In and 1 Ga", "bonds_broken": "3 In–O and 2 Ga–O", "bonds_made": "3 In–O"}, "atoms_within_3.5_Å_xyz": "H 0.00 0.00 0.00; O -0.22 0.77 -0.57; O 1.60 -1.20 -0.11; O -0.95 0.17 2.05; In 1.48 -0.20 -1.95; In -1.95 1.54 0.57; In 1.14 2.48 0.04; O -0.96 -2.48 -0.85; Ga 0.77 0.53 2.74; O 1.86 1.65 1.81; Ga 1.06 -2.94 -0.25; O 2.61 1.52 -1.29; O 0.21 -1.24 -3.21; O -0.69 3.20 1.12", "H's_wavenumbers_cm⁻¹": [3459, 952, 828], "trapped_electrons'_Kohn–Sham_level_eV": {"r²SCAN": -0.86, "HSE06": -1.51, "DD-PBE0": -2.31, "HISS": -2.14, "HSE06, relaxed": -1.6}, "formation_energy_eV": {"r²SCAN": 1.16, "HSE06": 0.88, "DD-PBE0": 0.49, "HISS": 0.39, "HSE06, relaxed": 0.81}, "of_which_the_images'_correction_in_r²SCAN_eV": 0.07, "relaxed_at_+1,_in_r²SCAN_at_the_lower_cutoff": {"over_the_form_given_at_+1_eV": 1.34, "film's_furthest_atom_from_its_first_place_Å": 1.5}}], "level_(+1/−1)_from_the_conduction_edge_eV": {"r²SCAN": 1.2, "HSE06": 0.95, "DD-PBE0": 0.57, "HISS": 0.47, "HSE06, relaxed": 0.88}, "that_level_with_each_form_at_−1_eV": {"searched as H⁻ on metal": {"r²SCAN": 1.43, "HSE06": 1.26, "DD-PBE0": 0.88, "HISS": 0.82, "HSE06, relaxed": 1.19}, "searched as a hydroxyl beside two trapped electrons": {"r²SCAN": 1.2, "HSE06": 0.95, "DD-PBE0": 0.57, "HISS": 0.47, "HSE06, relaxed": 0.88}}, "that_level_with_the_lower_forms_one_hop_away_eV": {"r²SCAN": 1.18, "HSE06": 0.95, "DD-PBE0": 0.57, "HISS": 0.44, "HSE06, relaxed": 0.88}, "stable_charge_at_the_conduction_edge,_before_any_hop": {"r²SCAN": "+1", "HSE06": "+1", "DD-PBE0": "+1", "HISS": "+1", "HSE06, relaxed": "+1"}, "those_methods_agree_on_it": true, "note_on_the_runs": "A run of rough relaxations has up to four, with the time of all and the steps of the longest.", "run_times": ["rough r²SCAN relaxations of a search, in our DFT code, 31 runs (174 to 175 atoms): 64 to 653 s each on 8 vCPUs (AMD EPYC).", "relaxations with a learned potential, and not DFT, 2 runs (175 atoms): 7 s each on one shared H100.", "r²SCAN relaxation and single point, in our DFT code, 4 runs (174 to 175 atoms): 149 to 257 s each on 8 vCPUs (AMD EPYC).", "single points in HSE06, DD-PBE0, HISS, with the search for lower states, in our DFT code, 3 runs (174 to 175 atoms): 38 to 39 s each on one H200.", "HSE06 relaxation and single point, in our DFT code, 3 runs (174 to 175 atoms): 21 to 22 s each on one H200.", "r²SCAN force constants by finite differences, in our DFT code, 3 runs (175 atoms): 197 to 586 s each on 8 vCPUs (AMD EPYC).", "the molecule H₂ in each method, in our DFT code (2 atoms): 179 s on 8 vCPUs (AMD EPYC).", "rough r²SCAN relaxations of a search, in our DFT code, 28 runs (174 to 175 atoms): 170 to 3,365 s each on 4 vCPUs (AMD EPYC, Intel Xeon).", "single points in HSE06, DD-PBE0, HISS, with the search for lower states, in our DFT code (175 atoms): 41 s on one H100.", "HSE06 relaxation and single point, in our DFT code (175 atoms): 25 s on one H100.", "rough r²SCAN relaxations of a search, in our DFT code (174 atoms): 7 s on one H200.", "r²SCAN relaxation and single point, in our DFT code (174 atoms): 12 s on one H200.", "single points in r²SCAN, HSE06, DD-PBE0, HISS, with the search for lower states, in our DFT code (174 atoms): 120 s on one H200.", "single points in HSE06, with the search for lower states, in our DFT code (174 atoms): 36 s on one H200."]}